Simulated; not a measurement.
{"conductor": "CuAl2 (θ phase)", "space_group": "I4/mcm (140)", "shape": "a free-standing (101) film with both faces ending in Al that, as cut, lies 0.34 Å above the next layer, of Cu", "atoms_in_the_bare_cut's_repeat": "Al8Cu4", "cover_on_the_upper_face": "O", "nominal_thickness_nm_at_r²SCAN's_lattice": 0.75, "series": ["The (101) films of CuAl2 (θ phase) with both faces ending in Al that, as cut, lies 0.34 Å above the next layer, of Cu, with O on the upper face", "Covers on the 0.75 nm (101) film of CuAl2 (θ phase) with both faces ending in Al that, as cut, lies 0.34 Å above the next layer, of Cu"], "about": "The ballistic conductance counts the channels that are open along the current, with the atoms at rest. It's the most that this perfect periodic structure could pass, with ideal contacts, and isn't a resistivity: a real line conducts far less once it's longer than a mean free path, and roughness can scatter its surface's states most.", "method": "Plane-wave PAW DFT in VASP, in r²SCAN, PBEsol and RPBE, at 450 eV, with the datasets O, Al and Cu, about 13 Å of vacuum and no dipole correction. The structure is r²SCAN's, and in PBEsol and RPBE it's scaled evenly to that method's own bulk volume, without being relaxed again. The self-consistent run, which gives the work function, has a Gaussian smearing of 0.06 eV, and k-points that span 60 Å or more. In its fixed potential we took the bands and their slopes at 192 k-points in r²SCAN. Our own script then continued each level linearly across its cell of that mesh, found the chemical potential at 300 K, and averaged the number of open channels over the electrons' energies. The bulk's values are calculated likewise, along the same direction. The nominal thickness is that of a layer that holds the conductor's atoms at the bulk's mean volume for an atom. The adsorption energy is over the bare film and half of a molecule of O2, at 0 K and with no zero-point energy, so a negative one binds. 1 fΩ m² is 10⁻¹⁵ Ω m², and one quantum is 77.5 µS.", "structure_found_by": "It's a flat cut through the crystal. It keeps r²SCAN's bulk lattice along its plane, in the shortest repeat. PBEsol relaxed all its atoms, both as cut and from a shaken start with no symmetry. The shaken one ended no lower, to within 5 meV, so r²SCAN then relaxed the other. Longer repeats and other packings weren't searched, so it needn't be the lowest form, and a real film might reconstruct or break up. One O atom in each repeat was then set on the upper face at 6 places in turn, and the whole film was shaken and relaxed in PBEsol. Those ended up to 0.59 eV apart, and r²SCAN relaxed the lowest, in any symmetry that it nearly had and that cost it no energy. Other coverages, other orders and starts beneath the face weren't tried. The cover has one atom in each repeat of the bare film, or 4.3 per nm². It's perfectly ordered, so it changes the bands but scatters nothing. Its atoms lie 4.9 Å apart, in rows that are 4.7 Å apart and run at 0° to [1-1-1] and 52° to [010]. r²SCAN's relaxation has 0.1 eV of smearing, and k-points that span 40 Å or more. With those it also tried a start with parallel moments and one with mixed signs. No moment of 0.1 μB stayed that lowers the cell by 3 meV, so the final runs start with no spin.", "tests": "Our sums gave free electrons' exact conductance within 1% in one, two and three dimensions, but they can miscount at a node or a small gap, usually upwards, unless the mesh there is very fine. Several metals' bulk conductances are within about 1% of those that a second code, our DFT code, gave by another method, and CoSi's and CuAl2's within 3%. A finer mesh moved most tested bulks' by at most about 1%. In seven films, of Cu, Ru, Mo, NiAl, MoP, CoSi and NbAs, a cutoff of 600 eV, 5 Å more vacuum, denser k-points or a finer mesh for the bands moved r²SCAN's conductance by at most 1.1%, its excess energy by 0.4% and its work function by 0.03 eV (0.7%). ", "lab_check": "The conductance hasn't been checked against measurements. The work functions missed our check, on 24 clean faces of ten elements, in films of 1.5 nm or more, against Derry, Kern and Worth's recommended values (as arXiv:1902.07811 quotes them). On average r²SCAN's were 0.28 eV (5.9%) off, PBEsol's 0.20 eV (4.2%) and RPBE's 0.41 eV (8.7%), mostly too low, where our mark was 5%. Their changes between faces were 38 to 43% off, against a mark of 35%, though about 89% had the right sign.", "results": {"r²SCAN": {"ballistic_conductance_along": {"[1-1-1]": {"in_quanta_of_2e2_over_h_per_nm_of_width": 4.52, "per_area_of_the_cross_section_per_fOhm_m2": 0.468, "the_bulk's_per_fOhm_m2": 0.955, "over_the_bulk's": 0.489, "over_the_bare_film's": 0.725, "quanta_with_the_chemical_potential_shifted_by_eV": {"-0.2": 5.23, "-0.1": 4.53, "+0.1": 4.61, "+0.2": 5.28}, "conductivity_over_the_bulk's_if_all_states_had_one_lifetime": 0.325}, "[010]": {"in_quanta_of_2e2_over_h_per_nm_of_width": 4.29, "per_area_of_the_cross_section_per_fOhm_m2": 0.444, "the_bulk's_per_fOhm_m2": 0.928, "over_the_bulk's": 0.478, "over_the_bare_film's": 0.661, "quanta_with_the_chemical_potential_shifted_by_eV": {"-0.2": 4.74, "-0.1": 4.23, "+0.1": 4.56, "+0.2": 5.22}, "conductivity_over_the_bulk's_if_all_states_had_one_lifetime": 0.276}}, "density_of_states_at_the_chemical_potential_per_eV_and_atom_of_the_conductor": 0.24, "the_bulk's_density_of_states": 0.309, "mean_of_the_two_faces'_work_functions_eV": 4.54, "adsorption_energy_eV_per_atom": -4.07}, "PBEsol": {"lengths_scaled_by": 1.0025, "ballistic_conductance_along": {"[1-1-1]": {"in_quanta_of_2e2_over_h_per_nm_of_width": 4.6, "per_area_of_the_cross_section_per_fOhm_m2": 0.475, "the_bulk's_per_fOhm_m2": 0.983, "over_the_bulk's": 0.483, "over_the_bare_film's": 0.712, "quanta_with_the_chemical_potential_shifted_by_eV": {"-0.2": 5.32, "-0.1": 4.71, "+0.1": 4.61, "+0.2": 5.49}, "conductivity_over_the_bulk's_if_all_states_had_one_lifetime": 0.318}, "[010]": {"in_quanta_of_2e2_over_h_per_nm_of_width": 4.38, "per_area_of_the_cross_section_per_fOhm_m2": 0.452, "the_bulk's_per_fOhm_m2": 0.954, "over_the_bulk's": 0.474, "over_the_bare_film's": 0.657, "quanta_with_the_chemical_potential_shifted_by_eV": {"-0.2": 4.85, "-0.1": 4.39, "+0.1": 4.57, "+0.2": 5.24}, "conductivity_over_the_bulk's_if_all_states_had_one_lifetime": 0.272}}, "density_of_states_at_the_chemical_potential_per_eV_and_atom_of_the_conductor": 0.259, "the_bulk's_density_of_states": 0.327, "mean_of_the_two_faces'_work_functions_eV": 4.49, "adsorption_energy_eV_per_atom": -3.9}, "RPBE": {"lengths_scaled_by": 1.0202, "ballistic_conductance_along": {"[1-1-1]": {"in_quanta_of_2e2_over_h_per_nm_of_width": 4.61, "per_area_of_the_cross_section_per_fOhm_m2": 0.467, "the_bulk's_per_fOhm_m2": 0.971, "over_the_bulk's": 0.481, "over_the_bare_film's": 0.735, "quanta_with_the_chemical_potential_shifted_by_eV": {"-0.2": 5.2, "-0.1": 4.78, "+0.1": 4.64, "+0.2": 5.56}, "conductivity_over_the_bulk's_if_all_states_had_one_lifetime": 0.314}, "[010]": {"in_quanta_of_2e2_over_h_per_nm_of_width": 4.42, "per_area_of_the_cross_section_per_fOhm_m2": 0.448, "the_bulk's_per_fOhm_m2": 0.943, "over_the_bulk's": 0.475, "over_the_bare_film's": 0.675, "quanta_with_the_chemical_potential_shifted_by_eV": {"-0.2": 4.88, "-0.1": 4.53, "+0.1": 4.57, "+0.2": 5.23}, "conductivity_over_the_bulk's_if_all_states_had_one_lifetime": 0.273}}, "density_of_states_at_the_chemical_potential_per_eV_and_atom_of_the_conductor": 0.264, "the_bulk's_density_of_states": 0.335, "mean_of_the_two_faces'_work_functions_eV": 4.33, "adsorption_energy_eV_per_atom": -3.45}}, "agreement_on_the_conductance_per_area": {"[1-1-1]": {"range_across_methods_as_percent_of_their_mean": 2, "it_is": "below the bulk's in every method"}, "[010]": {"range_across_methods_as_percent_of_their_mean": 2, "it_is": "below the bulk's in every method"}}, "inside_the_film": {"about": "In r²SCAN. The shares of the conductance along [1-1-1] weigh each state by its projections on the atoms' spheres, which favour d orbitals.", "layers": 12, "spacings_of_the_top_layers_in_the_bulk_and_here_A": [[0.34, 0.279], [0.34, -0.006], [1.192, 1.545]], "the_cover": {"atoms_per_nm2": 4.3, "height_over_the_conductor's_highest_atom_A": -0.38, "bonds_within_1.25_times_its_shortest_A": {"Al": [1.78, 1.81, 1.85]}, "percent_of_the_conductance": 4.1}, "percent_of_the_conductance_by_layer_from_the_top": [["Al", 6.2], ["Cu", 13.2], ["Al", 4.6], ["Al", 3.3], ["Cu", 14.1], ["Al", 6.0], ["Al", 6.0], ["Cu", 13.9], ["Al", 5.3], ["Al", 4.5], ["Cu", 13.1], ["Al", 5.6]]}, "structure_in_r²SCAN": {"repeat_A": [[4.8699, 0.0, 0.0], [1.1798, 4.7248, 0.0]], "currents'_directions": {"[1-1-1]": [1.0, 0.0, 0.0], "[010]": [0.616, -0.788, 0.0]}, "atoms_A": [["Al", 1.861, 3.428, 7.634], ["Cu", 4.287, 3.204, 7.861], ["Al", 3.105, 0.967, 8.267], ["Al", 0.695, 1.65, 9.438], ["Cu", 0.686, 4.17, 9.817], ["Al", 3.119, 3.552, 10.087], ["Al", 3.141, 1.081, 11.233], ["Cu", 1.917, 5.191, 11.692], ["Al", 0.827, 2.978, 11.999], ["Al", 2.943, 3.74, 13.544], ["Cu", 2.049, 1.394, 13.538], ["Al", -0.454, 1.338, 13.816], ["O", -0.258, 3.142, 13.439]]}, "run_times": ["r²SCAN relaxation of a bulk crystal, in VASP, 2 runs (6 atoms): 89 to 274 s each on 16 vCPUs (AMD EPYC).", "r²SCAN bands of a bulk crystal, in VASP (6 atoms): 454 s on 32 vCPUs (AMD EPYC).", "PBEsol relaxation of a bulk crystal, in VASP, 2 runs (6 atoms): 40 to 126 s each on 16 vCPUs (AMD EPYC).", "PBEsol bands of a bulk crystal, in VASP (6 atoms): 163 s on 32 vCPUs (AMD EPYC).", "RPBE relaxation of a bulk crystal, in VASP, 2 runs (6 atoms): 39 to 134 s each on 16 vCPUs (AMD EPYC).", "RPBE bands of a bulk crystal, in VASP (6 atoms): 176 s on 32 vCPUs (Intel Xeon).", "PBEsol relaxation of a film, in VASP, 9 runs (12 to 13 atoms): 130 to 1,383 s each on 16 vCPUs (AMD EPYC, Intel Xeon).", "r²SCAN relaxation of a film, in VASP, 2 runs (12 to 13 atoms): 1,890 to 3,278 s each on 16 vCPUs (AMD EPYC, Intel Xeon).", "r²SCAN single point of a film, in VASP, 5 runs (12 to 13 atoms): 504 to 2,851 s each on 16 vCPUs (AMD EPYC, Intel Xeon).", "r²SCAN bands of a film, in VASP, 2 runs (12 to 13 atoms): 1,356 to 2,214 s each on 16 vCPUs (AMD EPYC).", "r²SCAN single point of a bulk crystal, in VASP (6 atoms): 429 s on 16 vCPUs (Intel Xeon).", "PBEsol bands of a film, in VASP, 2 runs (12 to 13 atoms): 594 to 1,012 s each on 16 vCPUs (AMD EPYC).", "PBEsol single point of a bulk crystal, in VASP (6 atoms): 196 s on 16 vCPUs (AMD EPYC).", "RPBE bands of a film, in VASP, 2 runs (12 to 13 atoms): 814 to 1,034 s each on 16 vCPUs (AMD EPYC).", "RPBE single point of a bulk crystal, in VASP (6 atoms): 186 s on 16 vCPUs (AMD EPYC).", "PBEsol relaxation of a film, in VASP, which ended unfinished, 4 runs (13 atoms): 1,582 to 2,283 s each on 16 vCPUs (AMD EPYC, Intel Xeon).", "r²SCAN relaxation of a molecule, in VASP, 2 runs (2 atoms): 24 to 63 s each on 16 vCPUs (AMD EPYC).", "r²SCAN single point of a molecule, in VASP (2 atoms): 34 s on 16 vCPUs (AMD EPYC).", "PBEsol single point of a film, in VASP (12 atoms): 275 s on 16 vCPUs (AMD EPYC).", "PBEsol relaxation of a molecule, in VASP, 2 runs (2 atoms): 14 to 30 s each on 16 vCPUs (AMD EPYC).", "PBEsol single point of a molecule, in VASP (2 atoms): 14 s on 16 vCPUs (AMD EPYC).", "RPBE single point of a film, in VASP (12 atoms): 289 s on 16 vCPUs (Intel Xeon).", "RPBE relaxation of a molecule, in VASP, 2 runs (2 atoms): 17 to 28 s each on 16 vCPUs (AMD EPYC).", "RPBE single point of a molecule, in VASP (2 atoms): 13 s on 16 vCPUs (AMD EPYC)."]}